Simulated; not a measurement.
{"formula": "Mg2RuB6", "space_group": "Pbam", "property": "plasma frequency and Fermi velocity", "method": {"name": "r²SCAN", "program": "The DFT code and BoltzTraP2 26.3.1", "known_error": "In our tests on 28 metals, its plasma frequencies missed the measured ones by 13% in the median and were mostly too high, most of all in the magnets Fe and FeSn, at 1.7 and 2.6 times the measured."}, "notes": ["BoltzTraP2 interpolated the bands from 126 irreducible k-points. The sums over the Fermi surface are at 300 K, without spin–orbit coupling. The plasma frequency is Drude's, unscreened. All electrons are taken to have one mean free path λ, which isn't calculated. Correlations that make electrons heavier are left out."], "values": {"plasma_frequency_eV": 2.5, "rms_fermi_velocity_1e5_m_per_s": 3.06, "resistivity_times_mean_free_path_1e-16_ohm_m2": 24.8, "lowest_plasma_frequency_eV": 1.77, "highest_plasma_frequency_eV": 3.35, "resistivity_times_mean_free_path_along_best_axis_1e-16_ohm_m2": 13.3, "resistivity_times_mean_free_path_along_worst_axis_1e-16_ohm_m2": 51.5}, "structure": {"cell": {"a": 8.861, "b": 11, "c": 3.447}, "sites": [["Mg", "4g", 0.055, 0.1301, 0], ["Mg", "4g", 0.1698, 0.4135, 0], ["Ru", "4g", 0.1436, 0.68, 0], ["B", "4h", 0.019, 0.2886, 0.5], ["B", "4h", 0.0555, 0.564, 0.5], ["B", "4h", 0.0928, 0.9747, 0.5], ["B", "4h", 0.1329, 0.8196, 0.5], ["B", "4h", 0.2017, 0.2395, 0.5], ["B", "4h", 0.2435, 0.0792, 0.5]], "relaxed_in": "r²SCAN", "starting_structure": "a calculated one from the Open Quantum Materials Database"}, "ground_state": {"method": "r²SCAN", "program": "dft", "energy_above_hull_meV_per_atom": 0, "magnetic_order": "none"}, "notes_on_the_results": {"notes": ["The plasma frequency is 3.35 eV along c, 2.11 along b and 1.77 along a, with a root mean square of 2.50. On their own k-mesh, these sums have 0.24 states per eV and atom at the Fermi level.", "The resistivity times λ is 13.3 × 10⁻¹⁶ Ω m² along c, 37.9 along b and 51.5 along a, with a harmonic mean of 24.8."]}, "run_times": {"this_property": ["r²SCAN single point with band energies, 3 runs (36 atoms, 144 k-points): from 9 s (bands at 50 k-points) to 23 s (bands at 320 k-points) on 16 vCPUs (AMD EPYC), summing to 45 s.", "BoltzTraP2, band interpolation and Boltzmann transport, 2 runs (36 atoms, 8 bands): 2 s (50 irreducible k-points) and 3 s (126 irreducible k-points) on 4 vCPUs (AMD EPYC).", "Together these used 12 vCPU-minutes."]}}